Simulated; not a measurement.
{"formula": "SrYTe2", "space_group": "R-3m", "property": "Bader charges", "method": {"name": "r²SCAN+rVV10, with Bader's analysis of the density", "program": "our DFT code", "known_error": "In our tests on over 100 crystals, our DFT code's and VASP's mean charges of an element differed by 0.01 e in the median, and by about 0.3 e at most, in perchlorates, where our DFT code's match a calculation with all the electrons."}, "notes": ["A Bader charge is not an oxidation state: in a salt it's usually smaller, and in an alloy it also counts how the atoms share the space.", "Our own script averages the atoms' charges, and gives any maximum of the density on a bond between two like atoms of a non-metal or metalloid to those atoms.", "Electrons between the atoms, as in an electride, count as an atom's unless the density has a maximum there.", "The values leave out spin–orbit coupling."], "values": {"mean_charges_e": {"Sr": 1.4, "Y": 1.71, "Te": -1.55}, "mean_basin_volumes_Å3": {"Sr": 20.1, "Y": 17.6, "Te": 45.7}}, "structure": {"cell": {"a": 4.463, "c": 22.451}, "sites": [["Sr", "3a", 0, 0, 0], ["Y", "3b", 0, 0, 0.5], ["Te", "6c", 0, 0, 0.2441]], "relaxed_in": "r²SCAN+rVV10", "starting_structure": "a calculated one from the Alexandria database"}, "ground_state": {"method": "r²SCAN+rVV10", "program": "our DFT code", "energy_above_hull_meV_per_atom": 37, "magnetic_order": "none"}, "run_times": {"this_property": ["Our DFT code, r²SCAN+rVV10 single point with Bader charges (4 atoms, 1,728 k-points): 16 s on 4 vCPUs (AMD EPYC)."]}}